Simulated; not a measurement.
{"formula": "C20H15N3O2", "space_group": "P-1", "property": "orbital make-up of the electronic states", "method": {"name": "r²SCAN+rVV10, with Löwdin's projections of the states", "program": "our DFT code", "known_error": "In our tests on 61 crystals, our DFT code and VASP agreed within 0.05 eV on a centre and 1 point on a share nine times in ten, but another choice of orbitals often changes a share by 10 to 60% of itself, and typically moves a centre by 0.1 eV, or by 0.3 for an early metal's d and 0.7 for a metal's p."}, "notes": ["Our DFT code projects the states on free atoms' orbitals, made orthogonal by Löwdin's method, and our own script averages over energy, so counts and shares are approximate.", "A shell's centre is the mean energy of the middle 80% of its filled states, over all its element's atoms, and its marks are the means around their 10% and 90% points. Its count includes its share of the bonds, so a formally empty shell has one too.", "Energies are from the valence-band top, and states are counted down to −12 eV. A shell may have gaps between its marks, so its centre is a mean and needn't be a level. Weight in a distant band can pull a mark far out, and the centre too.", "The shares of the highest filled and the lowest empty state are means over any states that are degenerate with them. Those within 0.3 eV can differ, since a flatter band nearby can outweigh that state.", "The rest of the states lies in shells that aren't named, such as most elements' outer s, or in no orbital, as between the atoms.", "The remaining notes are on the crystal's structure and ground state.", "In a crystal of molecules, the gap in r²SCAN+rVV10 was typically 35 to 45% narrower than by G₀W₀ in our tests."], "caution": "Some of these results are doubtful; see the notes after them.", "values": {"filled_shells": {"C 2p": {"electrons_per_atom": 2.7, "centre_eV": -5.42, "lower_mark_eV": -10.1, "upper_mark_eV": -1.4}, "H 1s": {"electrons_per_atom": 0.7, "centre_eV": -6.33, "lower_mark_eV": -10.3, "upper_mark_eV": -3.6}, "O 2p": {"electrons_per_atom": 4.5, "centre_eV": -4.29, "lower_mark_eV": -8.3, "upper_mark_eV": -1.0}, "N 2p": {"electrons_per_atom": 3.6, "centre_eV": -4.73, "lower_mark_eV": -10.4, "upper_mark_eV": -1.0}}, "shares_within_0.3_eV_of_the_valence_band_top_percent": {"C 2p": 71, "O 2p": 18, "N 2p": 9, "H 1s": 1, "the rest": 1}, "shares_within_0.3_eV_of_the_conduction_band_bottom_percent": {"C 2p": 77, "N 2p": 17, "O 2p": 2, "H 1s": 1, "the rest": 4}, "shares_of_the_highest_filled_state_percent": {"C 2p": 71, "O 2p": 17, "N 2p": 10, "the rest": 1}, "shares_of_the_lowest_empty_state_percent": {"C 2p": 77, "N 2p": 17, "O 2p": 1, "the rest": 4}}, "structure": {"cell": {"a": 8.091, "b": 9.932, "c": 9.884, "alpha": 84.53, "beta": 85.12, "gamma": 78.4}, "sites": [["C", "2i", 0.0098, 0.1675, 0.1051], ["C", "2i", 0.0128, 0.9614, 0.8272], ["C", "2i", 0.0587, 0.3509, 0.6209], ["C", "2i", 0.0618, 0.2749, 0.5055], ["C", "2i", 0.0945, 0.7207, 0.5498], ["C", "2i", 0.1331, 0.9343, 0.1865], ["C", "2i", 0.1357, 0.7259, 0.9134], ["C", "2i", 0.1758, 0.9808, 0.7772], ["C", "2i", 0.213, 0.3483, 0.6826], ["C", "2i", 0.217, 0.2, 0.4518], ["C", "2i", 0.2283, 0.5727, 0.378], ["C", "2i", 0.2391, 0.6442, 0.4923], ["C", "2i", 0.2471, 0.5018, 0.0099], ["C", "2i", 0.2878, 0.961, 0.1374], ["C", "2i", 0.2958, 0.093, 0.0739], ["C", "2i", 0.2931, 0.7467, 0.8614], ["C", "2i", 0.3116, 0.8746, 0.7935], ["C", "2i", 0.3123, 0.4188, 0.8887], ["C", "2i", 0.3628, 0.2745, 0.6275], ["C", "2i", 0.3633, 0.2013, 0.5122], ["H", "2i", 0.0983, 0.7775, 0.6373], ["H", "2i", 0.0765, 0.4703, 0.8205], ["H", "2i", 0.1204, 0.8337, 0.2348], ["H", "2i", 0.1914, 0.0796, 0.7271], ["H", "2i", 0.203, 0.4308, 0.0894], ["H", "2i", 0.2178, 0.1422, 0.3638], ["H", "2i", 0.3417, 0.5123, 0.3304], ["H", "2i", 0.3604, 0.6377, 0.5339], ["H", "2i", 0.3498, 0.5425, 0.0459], ["H", "2i", 0.4011, 0.882, 0.1453], ["H", "2i", 0.4047, 0.6673, 0.8757], ["H", "2i", 0.4168, 0.1175, 0.0347], ["H", "2i", 0.4372, 0.8888, 0.7556], ["H", "2i", 0.4791, 0.2725, 0.6744], ["H", "2i", 0.4833, 0.144, 0.4723], ["O", "2i", 0.1047, 0.6084, 0.9837], ["O", "2i", 0.4578, 0.3525, 0.8814], ["N", "2i", 0.0854, 0.5745, 0.3227], ["N", "2i", 0.1634, 0.193, 0.0572], ["N", "2i", 0.1974, 0.4232, 0.7957]], "relaxed_in": "r²SCAN+rVV10", "starting_structure": "a measured one from the Crystallography Open Database"}, "ground_state": {"method": "r²SCAN+rVV10", "program": "our DFT code", "energy_above_hull_meV_per_atom": 210, "magnetic_order": "none"}, "notes_on_the_results": {"notes": ["What a shell has below the lowest energy that is counted, as in the 2s bands of N, O and F, is left out, so its count can be short. That limit may run through a band here, so the marks and centres of C 2p, H 1s and N 2p may depend on it.", "The remaining notes are on the crystal's structure and ground state.", "Its volume ends 6% smaller than in the measured structure from which it began. The calculation leaves out thermal and zero-point expansion."]}, "run_times": {"this_property": ["Our DFT code, r²SCAN+rVV10 single point with density of states (80 atoms, 36 k-points, 252-point k-mesh for the density of states): 6.4 min on 16 vCPUs (Intel Xeon)."]}}